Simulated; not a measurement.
{"formula": "Hg2Nb2O7", "space_group": "Fd-3m", "property": "Bader charges", "method": {"name": "r²SCAN, with Bader's analysis of the density", "program": "our DFT code", "known_error": "In our tests on over 100 crystals, our DFT code's and VASP's mean charges of an element differed by 0.01 e in the median, and by about 0.3 e at most, in perchlorates, where our DFT code's match a calculation with all the electrons."}, "notes": ["Sites are numbered by element in the order of the structure's list, and are given only where an element's atoms differ by 0.05 e or more.", "A Bader charge is not an oxidation state: in a salt it's usually smaller, and in an alloy it also counts how the atoms share the space.", "Our own script averages the atoms' charges, and gives any maximum of the density on a bond between two like atoms of a non-metal or metalloid to those atoms.", "The values leave out spin–orbit coupling."], "values": {"mean_charges_e": {"Hg": 1.15, "Nb": 2.93, "O": -1.17}, "charges_of_unlike_sites_e": {"O1": -0.92, "O2": -1.21}, "mean_basin_volumes_Å3": {"Hg": 18.5, "Nb": 8.7, "O": 12.8}}, "structure": {"origin_choice": 2, "cell": {"a": 10.483}, "sites": [["Hg", "16c", 0, 0, 0], ["Nb", "16d", 0.5, 0.5, 0.5], ["O", "8a", 0.125, 0.125, 0.125], ["O", "48f", 0.4351, 0.125, 0.125]], "relaxed_in": "r²SCAN", "starting_structure": "a calculated one from the Materials Project"}, "ground_state": {"method": "r²SCAN", "program": "our DFT code", "energy_above_hull_meV_per_atom": 0, "magnetic_order": "none"}, "notes_on_the_results": {"notes": ["The remaining notes are on the crystal's structure and ground state.", "At its size, the gap in r²SCAN is typically 20 to 40% too narrow, by our tests, and can be under half the real one."]}, "run_times": {"this_property": ["Our DFT code, r²SCAN single point with Bader charges (22 atoms, 5×5×5 k-mesh): 22 s on 4 vCPUs (AMD EPYC)."]}}